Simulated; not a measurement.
{"formula": "ZrCoGe3", "space_group": "Cmmm", "property": "electric field gradients and quadrupole couplings", "method": {"name": "r²SCAN", "program": "dft", "known_error": "In our tests on 74 crystals, 83 quadrupole couplings of various elements lay typically 10% from the measured ones, and within 25% four times in five, though small ones can be far off."}, "notes": ["The gradients are for atoms at rest. Vzz is the tensor's principal value of largest size. A coupling is the size of eQVzz/h, for the isotope's tabulated quadrupole moment Q (Stone, IAEA, INDC(NDS)-0833, 2021). A site's number counts its element's sites in the structure's order.", "The remaining notes are on the crystal's structure and ground state.", "r²SCAN puts the magnetic metals Cr, Fe and Co too low in energy beside many of their compounds, so one that has been made can seem unstable, most of all where that element is among its competing phases."], "caution": "Some of these results are doubtful; see the notes after them.", "values": {"sites": {"Zr": {"Vzz_1e21_V_per_m2": 1.48, "asymmetry": 0.72, "isotope": "91Zr", "quadrupole_coupling_size_MHz": 6.29, "highest_NQR_line_MHz": 1.74}, "Co": {"Vzz_1e21_V_per_m2": -2.43, "asymmetry": 0.49, "Vzz_axis": "along b (towards a neighbouring Ge)", "isotope": "59Co", "quadrupole_coupling_size_MHz": 24.7, "highest_NQR_line_MHz": 5.16}, "Ge1": {"Vzz_1e21_V_per_m2": 15.2, "asymmetry": 0.22, "isotope": "73Ge", "quadrupole_coupling_size_MHz": 71.8, "highest_NQR_line_MHz": 11.9}, "Ge2": {"Vzz_1e21_V_per_m2": 12.4, "asymmetry": 0.21, "isotope": "73Ge", "quadrupole_coupling_size_MHz": 58.9, "highest_NQR_line_MHz": 9.78}, "Ge3": {"Vzz_1e21_V_per_m2": -8.28, "asymmetry": 0.86, "isotope": "73Ge", "quadrupole_coupling_size_MHz": 39.2, "highest_NQR_line_MHz": 6.13}}}, "structure": {"cell": {"a": 4.008, "b": 21.052, "c": 3.904}, "sites": [["Zr", "4i", 0, 0.1708, 0], ["Co", "4j", 0, 0.387, 0.5], ["Ge", "4i", 0, 0.4412, 0], ["Ge", "4j", 0, 0.0595, 0.5], ["Ge", "4j", 0, 0.283, 0.5]], "relaxed_in": "r²SCAN", "starting_structure": "a calculated one from the Alexandria database"}, "ground_state": {"method": "r²SCAN", "program": "dft", "energy_above_hull_meV_per_atom": 60, "magnetic_order": "none"}, "notes_on_the_results": {"notes": ["By Löwdin's projections, Co's d orbitals hold 8.10 electrons, and dxy + dx²−y² − (dxz + dyz)/2 − dz² is −0.06, with z along the axis of Vzz. These counts move charge from anions to cations, so they compare only between sites with like neighbours, and to about 0.03 electron. A positive imbalance makes Vzz more positive, but uneven p orbitals, which aren't counted, often outweigh it.", "At Zr, Ge1, Ge2 and Ge3, a coarser mesh of k-points may change the gradient by up to a quarter, or by 0.04 × 10²¹ V/m² where it is small.", "Where the asymmetry is near 1, Vzz's sign and axis say little.", "The remaining notes are on the crystal's structure and ground state.", "Another structure of this formula, one from Alexandria in space group Pbcm, lies 36 meV per atom below the crystal."]}, "run_times": {"this_property": ["r²SCAN single point with electric field gradients, 2 runs (10 atoms): 12 s (1,152 k-points) and 15 s (2,520 k-points) on 16 vCPUs (AMD EPYC).", "r²SCAN single point (10 atoms, 528 k-points): 19 s on 4 vCPUs (AMD EPYC).", "Together these used 8.5 vCPU-minutes."]}}